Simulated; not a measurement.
{"formula": "RhSi", "space_group": "P2_1/c", "property": "Seebeck coefficient against doping and temperature", "of": {"carriers": "holes"}, "method": {"name": "Boltzmann equation at a constant relaxation time, on HSE06's bands with spin–orbit coupling, as our own script fitted them to its levels and r²SCAN's", "program": "The DFT code and BoltzTraP2 26.3.1", "known_error": "In our tests on five undoped semimetals at 300 K, it had the wrong sign in two, and missed the measured coefficients by 8 to 79 μV/K, while it gave another, Fe₂VAl, a false gap of about 1 eV. In later tests with the DFT code on ScAs and WSi₂, whose bands overlap by over 1 eV, it had the right signs, and missed their small coefficients by up to 7 μV/K. Our only test on a doped crystal whose bands overlap by over 0.1 eV in r²SCAN was Cu₃SbSe₄, which is really a semiconductor, and there it missed measured coefficients by up to 370 μV/K."}, "notes": ["BoltzTraP2 interpolated the bands from 635 k-points that symmetry leaves distinct, and misses further points near the edges by about 1 meV.", "Each mass is that of one parabolic band with as many holes and the same conductivity or Seebeck coefficient. Those are of the holes alone, and count the undoped crystal's own among them.", "The values without an axis are for grains of all orientations side by side. In so low a symmetry the axes are the conductivity's principal ones, which are found anew at each doping and temperature.", "While one sign of carrier conducts, the coefficient depends on how the relaxation time changes with energy, and not on its length. The second set of values has scattering in proportion to the density of states, which in doped crystals missed measurements by more, nearly always falling short, and sometimes had the wrong sign. Among undoped semimetals it had the measured sign in CoSi, NbP, NbAs, TaAs and ScAs, but on r²SCAN's bands not in Fe₂VAl.", "Doping only moves the Fermi level in the static crystal's bands, which is crude at 10²¹ per cm³. Phonon drag and polarons are left out, and whether the crystal can be so doped or so heated isn't calculated.", "The remaining notes are on the crystal's structure and ground state.", "A real form can lie above another if it is made at high pressure or temperature. DFT can also misrank two forms, as r²SCAN puts rutile above anatase, and hcp Co above bcc."], "caution": "Some of these results are doubtful; see the notes after them.", "values": {"net_doping_per_cm3": [1e+18, 1e+19, 1e+20, 1e+21], "seebeck_coefficient_microvolt_per_K": {"300 K": [-4, -4, 1, 19], "600 K": [-6, -5, 6, 38], "900 K": [-11, -9, 4, 56]}, "seebeck_coefficient_with_scattering_by_density_of_states_microvolt_per_K": {"300 K": [2, 2, 9, -1], "600 K": [18, 18, 25, -1], "900 K": [27, 27, 30, 3]}, "seebeck_coefficient_by_axis_microvolt_per_K": {"best conducting": {"300 K": [-4, -3, 9, 18], "600 K": [-8, -6, 14, 37], "900 K": [-19, -16, 7, 54]}, "second": {"300 K": [-35, -35, 27, 16], "600 K": [-52, -52, 45, 35], "900 K": [-57, -56, 46, 54]}, "third": {"300 K": [35, 34, -38, 24], "600 K": [53, 53, -50, 50], "900 K": [50, 49, -49, 68]}}, "conductivity_over_relaxation_time_1e18_per_ohm_m_s": {"300 K": [25, 25, 25, 56], "600 K": [27, 27, 27, 55], "900 K": [31, 31, 32, 54]}, "conductivity_over_relaxation_time_by_axis_1e18_per_ohm_m_s": {"best conducting": {"300 K": [33, 32, 33, 87], "600 K": [36, 36, 36, 84], "900 K": [42, 42, 42, 81]}, "second": {"300 K": [25, 24, 22, 54], "600 K": [25, 25, 24, 53], "900 K": [27, 26, 28, 52]}, "third": {"300 K": [19, 19, 21, 28], "600 K": [21, 22, 22, 28], "900 K": [26, 26, 25, 29]}}, "undoped_seebeck_coefficient_microvolt_per_K": {"300 K": -4, "600 K": -6, "900 K": -11}, "undoped_seebeck_coefficient_with_scattering_by_density_of_states_microvolt_per_K": {"300 K": 2, "600 K": 18, "900 K": 27}, "undoped_seebeck_coefficient_by_axis_microvolt_per_K": {"best conducting": {"300 K": -4, "600 K": -9, "900 K": -19}, "second": {"300 K": -35, "600 K": -52, "900 K": -57}, "third": {"300 K": 35, "600 K": 53, "900 K": 50}}, "undoped_conductivity_over_relaxation_time_1e18_per_ohm_m_s": {"300 K": 25, "600 K": 27, "900 K": 31}, "undoped_conductivity_over_relaxation_time_by_axis_1e18_per_ohm_m_s": {"best conducting": {"300 K": 33, "600 K": 36, "900 K": 42}, "second": {"300 K": 25, "600 K": 25, "900 K": 27}, "third": {"300 K": 19, "600 K": 21, "900 K": 26}}, "undoped_carriers_of_each_sign_per_cm3": {"300 K": 1.7e+20, "600 K": 1.9e+20, "900 K": 2.4e+20}, "fermi_level_below_the_valence_band_top_eV": {"300 K": [0.2, 0.2, 0.23, 0.53], "600 K": [0.2, 0.2, 0.23, 0.52], "900 K": [0.21, 0.21, 0.24, 0.5]}, "conductivity_mass_in_electron_masses": {"300 K": [0.35, 0.35, 0.36, 0.5], "600 K": [0.37, 0.37, 0.38, 0.51], "900 K": [0.4, 0.4, 0.41, 0.54]}, "seebeck_mass_in_electron_masses": {"300 K": [0.55, 0.55, 0.56, 0.62], "600 K": [0.57, 0.57, 0.58, 0.66], "900 K": [0.6, 0.6, 0.6, 0.71]}, "highest_power_factor_over_relaxation_time_1e10_W_per_m_K2_s": {"300 K": 2.5, "600 K": 8.1, "900 K": 17}, "doping_at_that_power_factor_per_cm3": {"300 K": 6e+20, "600 K": 9e+20, "900 K": 1e+21}, "seebeck_coefficient_at_that_power_factor_microvolt_per_K": {"300 K": 25, "600 K": 40, "900 K": 56}, "overlap_of_these_bands_eV": 0.31}, "structure": {"cell": {"a": 4.563, "b": 4.567, "c": 5.584, "beta": 114.92}, "sites": [["Rh", "4e", 0.2, 0.1432, 0.3802], ["Si", "4e", 0.2851, 0.646, 0.5555]], "relaxed_in": "r²SCAN", "starting_structure": "a measured one from the Crystallography Open Database"}, "ground_state": {"method": "r²SCAN", "program": "dft", "energy_above_hull_meV_per_atom": 24, "magnetic_order": "none"}, "notes_on_the_results": {"notes": ["The bands are r²SCAN's, corrected by a fit to HSE06's own levels at 62 k-points. Near the edges the fit misses a point that is left out of it by about 6 meV, on average.", "The bands have an overlap of 0.31 eV, against an overlap of 0.40 eV in r²SCAN with spin–orbit coupling. A narrow gap or an overlap can change much with the method, and these results with it. HSE06 was made self-consistent on a thin k-mesh, which can widen a narrow gap by about 0.05 eV.", "Within 0.3 eV of their top, the valence bands have maxima at a point near k = (0.21, 0, −0.59) (2 valleys). Here k is in the reciprocal axes of the conventional cell. Valleys with a barrier of under 15 meV between them count as one.", "If the real crystal has a gap, even HSE06 may leave it too narrow or closed, since the structure was relaxed without one, which can move the bonds that set it.", "The undoped crystal's own electrons and holes change the coefficient by 10 μV/K or more up to 10²⁰ per cm³ at 300 K, up to 10²⁰ at 600 K and up to 10²⁰ at 900 K, and the second set's often at heavier doping and lower temperature too. Those values, of which some even have their sign reversed, hang on the overlap, and on giving electrons and holes the same relaxation time.", "The undoped values hang on the overlap, and the coefficient above all on the assumption that electrons and holes have the same relaxation time. At 300, 600 and 900 K the two sets disagree even in its sign, so the bands alone don't settle it.", "The highest power factor is sought among the dopings of 10¹⁷ to 10²¹ per cm³ that give the coefficient the carriers' own sign, and leave the Fermi level within 0.5 eV of the overlap. At 900 K it is still rising at one of those limits. At 300, 600 and 900 K its coefficient is under 100 μV/K in size, so the carriers' own conduction of heat would leave a poor thermoelectric.", "The remaining notes are on the crystal's structure and ground state.", "The crystal lies 24 meV per atom above another structure of this formula, one from the Materials Project in space group Pnma."]}, "run_times": {"this_property": ["r²SCAN+SOC single point with band energies, 8 runs (8 atoms, 504 k-points): from 15 s (bands at 17 k-points) to 26 s (bands at 133 k-points) on 16 vCPUs (AMD EPYC), summing to 2.8 min.", "Gaussian-process model of a hybrid's correction to the bands, 3 runs: 1 s each on 4 vCPUs (AMD EPYC), summing to 3 s.", "HSE06+SOC single point with band energies, 2 runs (8 atoms, 36 k-points, light settings): 45 s (bands at 20 k-points) and 63 s (bands at 28 k-points) on 16 vCPUs (AMD EPYC).", "BoltzTraP2, band interpolation and Boltzmann transport (8 atoms, 7 bands, 635 irreducible k-points): 8 s on 4 vCPUs (AMD EPYC).", "BoltzTraP2, band interpolation and search for valleys (8 atoms, 7 bands, 635 irreducible k-points): 5 s on 4 vCPUs (AMD EPYC).", "Together these used 74 vCPU-minutes."]}}